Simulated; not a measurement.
{"formula": "CuAg5", "space_group": "P4/mmm", "property": "surface energy and work function", "of": {"face": "(1 0 3)", "termination": "CuAg5, with CuAg5 at 2.32 Å beneath it as cut"}, "method": {"name": "r²SCAN on a slab", "program": "dft", "known_error": "In our r²SCAN tests, work functions were 0.2 eV too low on average and up to 0.7 (37 faces of 16 crystals), and five elements' mean surface energies within 21% of measurement; compounds' are untested."}, "notes": ["The surface stress is rough: in our test on one face of a metal, it went from 0.8 to 1.9 N/m with the mesh and the thickness.", "The cut breaks 30.9 Ag–Ag (2.87 to 2.92 Å), 9.5 Cu–Ag (2.69 Å) and 2.4 Cu–Cu (2.87 Å) bonds per nm², for the two new faces together.", "The slab is bare and stoichiometric. A learned potential (PET-OMat) chose its cut and starting positions, from which r²SCAN relaxed it. A reconstruction may have been missed, and no other thickness was tried."], "structure": {"cell": {"a": 2.873, "c": 11.868}, "sites": [["Cu", "1a", 0, 0, 0], ["Ag", "1d", 0.5, 0.5, 0.5], ["Ag", "2g", 0, 0, 0.3243], ["Ag", "2h", 0.5, 0.5, 0.1481]], "relaxed_in": "r²SCAN", "starting_structure": "a calculated one from the Open Quantum Materials Database", "slab": {"atoms": 30, "thickness_A": 11.6, "surface_cell": {"a": 2.87, "b": 14.67, "gamma": 90.0}}}, "values": {"surface_energy_J_per_m2": 0.98, "work_function_eV": 4.45, "tensile_surface_stress_averaged_over_directions_N_per_m": 1.2, "outer_atoms_move_out_from_slab_middle_A": {"Ag": 0.0, "Cu": -0.19}}, "ground_state": {"method": "r²SCAN", "program": "dft", "energy_above_hull_meV_per_atom": 44, "magnetic_order": "none"}, "run_times": {"this_property": ["The learned potential PET-OMat, first guess at the structure, which DFT may not use (6 atoms): 11 s on 4 vCPUs (AMD EPYC).", "The learned potential PET-OMat, screening and relaxations of candidate slabs, 3 runs (at most 112 atoms): from 33 s (1 face) to 4.9 min (14 faces) on 16 vCPUs (AMD EPYC), summing to 7.5 min.", "r²SCAN relaxation in a fixed cell, 3 runs (cell with vacuum, 4 steps): from 52 s (30 atoms, 39 k-points) to 3.6 min (60 atoms, 26 k-points) on 16 vCPUs (Intel Xeon), summing to 5.7 min.", "r²SCAN relaxation in a fixed cell, 2 runs (6 atoms, 169 k-points, cell with vacuum, 4 steps): 21 to 22 s each on 4 vCPUs (Intel Xeon).", "r²SCAN single point, 4 runs: from 38 s (12 atoms, 1,311 k-points) to 3.1 min (60 atoms, 57 k-points, cell with vacuum) on 16 vCPUs (Intel Xeon), summing to 5.9 min.", "r²SCAN single point, 5 runs (6 atoms): from 38 s (361 k-points, cell with vacuum) to 72 s (2,128 k-points) on 4 vCPUs (Intel Xeon), summing to 4.1 min.", "Together these used 5.4 vCPU-hours.", "These runs were for 5 cuts of its faces together."]}}